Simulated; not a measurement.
{"formula": "SmPdP", "space_group": "P6_3/mmc", "property": "electric field gradients and quadrupole couplings", "method": {"name": "r²SCAN", "program": "our DFT code", "known_error": "In our tests on 74 crystals, 83 quadrupole couplings of various elements lay typically 10% from the measured ones, and within 25% four times in five, though small ones can be far off."}, "notes": ["The gradients are for atoms at rest. Vzz is the tensor's principal value of largest size.", "In our tests on five metals of lanthanides with 4f in the core, each relaxed in both codes, our DFT code's and VASP's gradients at atoms other than the lanthanide and Pt differed by up to a quarter, and small ones and their asymmetries by more.", "The remaining notes are on the crystal's structure and ground state.", "Sm is calculated as trivalent, with its 4f electrons held in the core, so their moment and levels are left out. Its PAW file is pslibrary's, regenerated with an added f projector that was set by agreement with VASP."], "values": {"sites": {"Sm": {"Vzz_1e21_V_per_m2": null}, "Pd": {"Vzz_1e21_V_per_m2": null}, "P": {"Vzz_1e21_V_per_m2": -2.72, "asymmetry": 0.0, "Vzz_axis": "along c"}}}, "structure": {"cell": {"a": 4.184, "c": 7.748}, "sites": [["Sm", "2a", 0, 0, 0], ["Pd", "2c", "1/3", "2/3", 0.25], ["P", "2d", "1/3", "2/3", 0.75]], "relaxed_in": "r²SCAN", "starting_structure": "a calculated one from the Materials Project"}, "ground_state": {"method": "r²SCAN", "program": "our DFT code", "energy_above_hull_meV_per_atom": 0, "magnetic_order_without_4f_moments": "none"}, "notes_on_the_results": {"notes": ["In 10²¹ V/m², Vzz comes out as −1.42 (asymmetry 0.00) at Sm. That isn't given as a value, since the 4f electrons are frozen as a round shell, which leaves out their own gradient.", "In 10²¹ V/m², Vzz comes out as +18.1 (asymmetry 0.00) at Pd. That isn't given as a value, since it's what is left of large parts that cancel, on which our codes have disagreed.", "By Löwdin's projections, P's p orbital along the axis of Vzz holds 1.41 electrons, and the two across it 1.29 each on average. These counts move charge from anions to cations, so they compare only between sites with like neighbours, and to about 0.03 electron. In our tests an imbalance of under 0.2 electron followed the gradient poorly."]}, "run_times": {"this_property": ["Our DFT code, r²SCAN single point with electric field gradients (6 atoms, 4,400 k-points): 8 s on 16 vCPUs (AMD EPYC).", "Our DFT code, r²SCAN single point with electric field gradients (6 atoms, 2,025 k-points): 13 s on 4 vCPUs (AMD EPYC).", "Our DFT code, r²SCAN single point (6 atoms, 1,008 k-points): 14 s on 4 vCPUs (AMD EPYC).", "Together these used 3.9 vCPU-minutes."]}}